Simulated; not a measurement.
{"material": "amorphous Ge₁₈In₁₆Se₃₇S₂₉", "nominal_atomic_percent": {"Ge": 18.0, "In": 16.0, "S": 29.0, "Se": 37.0}, "how_its_cells_were_made": "A learned potential (a NEP) cooled 6 melts of about 100 atoms (starting temperature 1200 K) at 0.7 K/ps, under 0.3 GPa, and another, PET-MAD, annealed them. VASP, in r²SCAN+rVV10 without spin, then relaxed each glass's atoms and volume at 0 K. The melts were cooled under a load, which was chosen to bring six trial glasses near their measured densities. So fast a quench leaves more disorder than a real glass has, and the composition may really crystallise or unmix.", "cell": "Number 4 of 6. One cell's values scatter about the glass's.", "atoms_in_the_cell": {"Ge": 18, "In": 16, "S": 29, "Se": 37}, "structure": {"method": "A learned potential's quench, last relaxed in r²SCAN+rVV10 by our DFT code.", "cubic_cell_side_angstrom": 14.103, "positions_angstrom": {"Ge": [[1.01, 7.93, 7.48], [3.04, 10.48, 8.28], [13.5, 12.4, 11.6], [11.19, 5.31, 11.68], [11.62, 14.01, 2.19], [2.05, 10.32, 11.82], [11.15, 13.91, 10.43], [4.23, 4.82, 13.41], [4.97, 2.25, 7.7], [8.59, 4.77, 6.33], [4.0, 2.08, 4.97], [9.66, 5.5, 0.2], [1.52, 9.75, 2.47], [8.78, 11.84, 9.09], [6.91, 7.25, 12.95], [0.2, 6.97, 2.36], [5.37, 12.9, 7.94], [2.21, 2.4, 12.2]], "In": [[7.95, 7.86, 4.45], [5.63, 10.68, 5.19], [1.13, 4.47, 5.71], [6.67, 5.25, 9.53], [2.18, 2.63, 1.98], [7.93, 13.76, 1.02], [13.32, 2.29, 10.06], [7.05, 9.69, 1.55], [12.59, 3.81, 2.19], [13.12, 5.59, 9.04], [4.72, 5.82, 6.6], [8.14, 8.5, 7.89], [9.79, 11.19, 3.19], [11.22, 13.15, 6.3], [13.91, 12.26, 4.55], [9.36, 2.47, 3.08]], "S": [[3.19, 12.67, 8.38], [1.6, 12.47, 11.4], [2.4, 6.82, 6.12], [7.98, 6.49, 11.2], [4.21, 9.43, 6.78], [2.43, 4.59, 12.13], [4.44, 4.23, 8.65], [9.07, 13.27, 7.42], [5.7, 13.06, 5.78], [8.12, 3.76, 8.23], [5.97, 7.3, 8.31], [9.91, 3.84, 12.8], [11.26, 1.88, 1.21], [7.97, 9.94, 5.84], [10.78, 6.04, 9.64], [2.99, 1.56, 6.9], [11.14, 1.6, 9.17], [12.47, 12.27, 9.62], [0.88, 10.13, 7.81], [10.3, 0.06, 3.99], [13.27, 4.42, 11.45], [6.08, 2.31, 5.76], [3.47, 10.24, 13.55], [4.54, 1.66, 12.08], [0.08, 9.22, 11.94], [3.43, 4.27, 4.7], [7.51, 6.0, 0.63], [14.01, 5.35, 0.89], [0.97, 6.97, 9.45]], "Se": [[9.05, 13.14, 11.1], [7.3, 9.56, 13.12], [13.61, 13.93, 6.47], [11.6, 10.86, 5.01], [9.72, 6.86, 6.44], [6.32, 12.98, 13.2], [2.58, 11.38, 1.08], [3.55, 9.31, 10.29], [6.05, 0.76, 9.12], [0.2, 2.68, 3.77], [7.28, 11.98, 2.89], [6.49, 11.22, 9.22], [13.77, 13.22, 2.12], [13.48, 3.62, 7.42], [1.19, 1.4, 14.02], [10.01, 3.1, 5.5], [6.78, 5.47, 4.82], [9.39, 8.66, 2.39], [4.04, 4.41, 1.58], [7.28, 2.0, 1.76], [11.04, 7.1, 13.26], [1.67, 1.56, 10.09], [10.34, 12.5, 0.81], [5.42, 8.76, 3.33], [10.26, 5.07, 2.47], [4.54, 0.21, 13.82], [2.47, 7.56, 2.32], [13.35, 6.1, 4.54], [4.57, 7.09, 12.97], [5.92, 3.41, 12.33], [13.11, 7.83, 6.13], [1.83, 10.71, 4.56], [3.5, 0.7, 3.21], [9.82, 9.75, 9.38], [13.34, 9.09, 2.0], [12.54, 0.38, 12.32], [13.01, 10.68, 13.14]]}}, "density": {"method": "The volume that VASP's r²SCAN+rVV10 gave after the learned potential's quench.", "known_error": "It was about 4% under the measured density in 32 chalcogenide glasses and films.", "g_per_cm3": 4.14}, "thermal_conductivity": {"method": "Calculated by the harmonic theory of Allen and Feldman, in r²SCAN+rVV10 without spin, by our plane-wave PAW DFT code. That relaxed the cell's atoms again at its volume, to 0.003 eV/Å, and found its force constants by perturbation theory, at 300 eV and Γ. They were interpolated to 4×4×4 wavevectors, with the long-ranged forces of the Born charges. A mode's diffusivity sums its couplings to the others by the heat flux, and we gave that sum's delta function a Gaussian's standard deviation of 0.49 meV, which is four spacings of the lower half of the modes. The modes have Bose–Einstein statistics, and the structure is frozen at every temperature. Anharmonicity, the long free paths of sound waves, any electrons' heat and a film's interfaces are left out.", "known_error": "It usually reads low, and it failed its check on changes. For about 35 chalcogenide glasses and films at room temperature, it gave a median of about 0.75 of the measured value, and 0.6 to 1.15 for eight in ten. Most bulk selenides read about 0.7, as did Ge₂Sb₂Te₅, the best-measured film, while one laboratory's films and two Te-rich glasses mostly read high. It followed the changes among bulk Ge–Ga–Se glasses, but among like tellurides it did worse than assuming none. Other temperatures are unchecked, and many such glasses soften or crystallise below 600 K.", "at_300_k_w_per_m_k": 0.167, "along_x_y_and_z_at_300_k_w_per_m_k": [0.155, 0.179, 0.167], "by_temperature_w_per_m_k": {"100 K": 0.146, "150 K": 0.157, "200 K": 0.163, "250 K": 0.166, "300 K": 0.167, "400 K": 0.169, "500 K": 0.17, "600 K": 0.17}}, "dielectric_response": {"method": "Perturbation theory in r²SCAN+rVV10 by our DFT code, on one shifted k-point, with the ions' part from the harmonic modes at Γ. One soft mode can dominate that part in a cell.", "known_error": "These weren't checked against measurements, and defect levels in a quenched cell's gap can inflate them. In 99 chalcogenide cells the electronic constant was a median 6% above that of a method in VASP, and the static one 9%.", "electronic_dielectric_constant": 5.92, "static_dielectric_constant": 12.8, "mean_born_charges_e": {"Ge": 2.56, "In": 2.83, "S": -1.55, "Se": -1.26}}, "run_times": ["r²SCAN+rVV10 relaxation, perturbation theory with a field and Allen–Feldman sums in our DFT code (100 atoms): 816 s on 16 vCPUs (AMD EPYC)."]}